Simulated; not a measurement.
{"formula": "Na5Cr3F14", "space_group": "P2_1/c", "property": "altermagnetism and spin splitting", "method": {"name": "r²SCAN+U (U = 1 eV on Cr)", "program": "dft", "known_error": "Its classing of a given order agreed with a second analysis for all 137 antiferromagnets in our tests, and r²SCAN overstated the largest splitting by 40% in the one metal that we set against photoemission (Yang et al., arXiv:2405.12575)."}, "notes": ["These values belong to the calculated collinear order, which may well not be the real one, and another order would have others.", "The remaining notes are on the crystal's structure and ground state.", "In our tests on five chlorides and bromides, the gap in r²SCAN with a U was up to 1.5 eV too narrow. We have tested no fluoride, whose gap may be several eV too narrow.", "r²SCAN+U can choose the wrong magnetic order, or give one to a crystal that really has none."], "caution": "Some of these results are doubtful; see the notes after them.", "values": {"is_altermagnet": true, "largest_spin_moment_within_a_sphere_μB": 2.4, "wave_type": "d", "mean_splitting_in_the_top_1_eV_of_filled_states_eV": 0.003, "mean_splitting_in_the_bottom_1_eV_of_empty_states_eV": 0.003, "largest_splitting_in_those_filled_states_eV": 0.025, "is_clearly_below_other_sorts_of_order": false, "best_other_order_less_best_altermagnet_meV_per_magnetic_atom": null}, "structure": {"cell": {"a": 7.242, "b": 7.169, "c": 12.626, "beta": 124.38}, "sites": [["Na", "2a", 0, 0, 0], ["Na", "4e", 0.0101, 0.2314, 0.7361], ["Na", "4e", 0.4903, 0.6907, 0.2498], ["Cr", "2b", 0.5, 0, 0], ["Cr", "2c", 0, 0, 0.5], ["Cr", "2d", 0.5, 0, 0.5], ["F", "4e", 0.1052, 0.6601, 0.1431], ["F", "4e", 0.1491, 0.2097, 0.6086], ["F", "4e", 0.1819, 0.5038, 0.3842], ["F", "4e", 0.255, 0.5847, 0.0035], ["F", "4e", 0.3028, 0.0522, 0.3234], ["F", "4e", 0.4554, 0.5674, 0.63], ["F", "4e", 0.4811, 0.2478, 0.5495]], "relaxed_in": "r²SCAN+U (U = 1 eV on Cr)", "starting_structure": "a measured one from the Crystallography Open Database"}, "ground_state": {"method": "r²SCAN+U", "program": "dft", "energy_above_hull_meV_per_atom": 6, "magnetic_order": "antiferromagnetic", "kind_of_order_is_decided_in_this_method": false}, "notes_on_the_results": {"notes": ["In the calculated order, spins are opposed in all of the Cr1–Cr3 pairs at 3.58 Å and in all of the Cr2–Cr3 pairs at 3.62 Å. An element's sites are numbered as they come in the structure. The real crystal's pattern can be another.", "It is an altermagnet, of d-wave type. No translation or inversion takes one spin's atoms to the other's, but a twofold screw rotation does. So the two spins' bands are split, with a sign that changes across two surfaces through Γ. Of the orders that were searched, the best that isn't an altermagnet came out no higher than it. That compares the best order of each sort on the structure and k-points of the search's rougher runs, and so leaves out what each gains by relaxing. An order that alternates from cell to cell is no altermagnet. For each of the 7 distinct ways to double the cell, the one that is most like this order was also run, with no atom moved from this order's own relaxed structure. The lowest of those, which alternates across the (001) planes, lies within 0.5 meV per Cr of it, which is too close to rank.", "The splittings leave out spin–orbit coupling, and are between each band and the same band of the other spin at its k-point. A mean splitting is over a mesh of 251 k-points that is skewed to keep off the planes where symmetry allows no splitting. The largest splitting found in the top 1 eV of the filled states is 0.025 eV, between −0.37 and −0.35 eV from the valence top, at a point near k = (0.22, 0.27, 0.02). Bands are paired in order of energy, which understates a splitting where they cross. Here k is in the reciprocal axes of the conventional cell.", "The remaining notes are on the crystal's structure and ground state.", "The magnetic order is undecided, since the lowest states are too close to rank with confidence.", "The gap depends on the order: in r²SCAN+U and on the same k-points, another state, with a net moment of 3.0 μB per formula unit, has a gap that is 0.06 eV narrower."]}, "run_times": {"this_property": ["r²SCAN+U single point with band energies (44 atoms, 72 k-points, bands at 125 k-points, spin-polarised): 1.9 min on 16 vCPUs (AMD EPYC).", "r²SCAN+U single point, 8 runs (spin-polarised): from 33 s (44 atoms, 32 k-points) to 70 s (88 atoms, 16 k-points) on 16 vCPUs (AMD EPYC), summing to 7.2 min.", "Together these used 2.4 vCPU-hours."]}}